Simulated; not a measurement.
{"material": "monolayer ZrSe₂ on Ag(111)", "family": "contacts to monolayer semiconductors", "design": {"channel": "ZrSe2", "contact": "Ag", "face": null}, "system": "monolayer ZrSe₂ on Ag(111)", "channel": "ZrSe₂", "contact": "Ag", "contact_structure": "fcc", "contact_face": "(111)", "method": "One unstrained sheet on a slab of the contact, relaxed in r²SCAN+rVV10 by our DFT code, with 0.1 eV of Gaussian smearing, from a structure that the learned potential PET-MAD had chosen and relaxed. The free sheet's HSE06 band edges, with spin–orbit shifts from r²SCAN in VASP, are placed by the electrostatic potential at the sheet's innermost atoms. The values are the cells' weighted mean.", "check_against_measurements": {"summary": "Against published spectra of 18 monolayers on clean conductors (such as those of Bruix et al.), hole barriers were 0.20 eV off (root mean square, and 0.64 at worst), and the change from one channel to another 0.13 eV off, while three monolayer transistors' electron barriers (Xing et al. and Liu et al.) were 0.16 to 0.63 eV under the calculated ones. The change from one contact to another is much less sure: in those spectra it was 0.23 eV off, no better than predicting no change (0.20), and in devices, mostly of thicker flakes that were calculated as one sheet, it was 0.34 eV off against 0.42, a gain that rests on one laboratory's series, with only 5 of 14 large calculated changes measured at half their size or more. One more measured contact gave no result, as its relaxation didn't settle. A later comparison, with one spectrum each of MoSSe, WSSe, PtTe₂, phosphorene, arsenene and PbI₂ (such as that of Sakano et al.), was worse: their hole barriers were 0.38 eV off (0.73 for phosphorene), and a change of channel 0.41 eV, against 0.73 for predicting none. Beyond those, only the dichalcogenides of Mo and W, PtSe₂, InSe and GaSe were compared. The other properties, the metallic compounds and most of the other contacts weren't.", "properties": {"electron barrier": {"bar": "missed, with an error of 0.23 eV in a change of contact in spectra, against 0.20 for predicting no change, though it met the bar in devices and, over all the spectra, for a change of channel", "least_change_taken_as_resolved": "0.45 eV"}, "hole barrier": {"bar": "missed, with an error of 0.23 eV in a change of contact in spectra, against 0.20 for predicting no change, though it met the bar in devices and, over all the spectra, for a change of channel", "least_change_taken_as_resolved": "0.45 eV"}}, "failed": {"a barrier's change between two contacts, against spectra": "an error in a change of 0.23 eV, against a bar of 0.40 and 0.20 for predicting no change, though it beat that against devices"}}, "limits": "This is an ideal, clean and static contact to an undoped sheet, unlike a metal that is evaporated straight onto one. The free sheet's edges are moved rigidly, which leaves out the contact's screening of the gap and the mixing of their states. Barriers read from transistors can be far lower. Only pure Fe, Co and Ni have spin, and no charge density wave is looked for. The sheet can shift one thin slab's work function by up to about 0.3 eV.", "caution": "Some of these results are doubtful; see the notes after them.", "definitions": "The electron barrier is the sheet's conduction edge less the Fermi level, and the hole barrier the Fermi level less its valence edge. The spacing is between the two facing planes of atoms. The work of separation parts the two without letting either relax.", "free_sheet": {"structure": "1T", "lattice_A": [3.792, 3.792], "ionisation_energy_eV": 6.015, "electron_affinity_eV": 4.972}, "values": {"electron_barrier_eV": 0.212, "hole_barrier_eV": 0.83, "work_function_of_slab_underside_eV": 4.516, "vacuum_level_change_on_adding_sheet_eV": 0.49, "rigid_work_of_separation_J_per_m2": 0.817, "spacing_between_outer_planes_A": 2.613}, "cells": [{"contact_thickness": "4 planes", "contact_strains": [-0.0055, -0.0055], "area_A2": 49.82, "weight": 0.5, "values": {"electron_barrier_eV": 0.2, "hole_barrier_eV": 0.843, "work_function_of_slab_underside_eV": 4.525, "vacuum_level_change_on_adding_sheet_eV": 0.468, "rigid_work_of_separation_J_per_m2": 0.824, "spacing_between_outer_planes_A": 2.609}, "largest_force_eV_per_A": 0.006, "structure_from_learned_potential": {"cell_A": [[7.585, 0.0, 0.0], [-3.792, 6.568, 0.0], [0.0, 0.0, 26.981]], "symbols": ["Zr", "Se", "Se", "Zr", "Se", "Se", "Zr", "Se", "Se", "Zr", "Se", "Se", "Ag", "Ag", "Ag", "Ag", "Ag", "Ag", "Ag", "Ag", "Ag", "Ag", "Ag", "Ag", "Ag", "Ag", "Ag", "Ag", "Ag", "Ag", "Ag", "Ag", "Ag", "Ag", "Ag", "Ag", "Ag", "Ag", "Ag", "Ag"], "positions_A": [[2.617, 4.21, 18.419], [2.618, 6.398, 19.976], [4.506, 5.308, 16.774], [0.714, 7.5, 18.444], [0.719, 9.696, 19.981], [2.598, 8.592, 16.798], [6.398, 4.218, 18.418], [6.394, 6.403, 19.976], [8.308, 5.319, 16.822], [4.502, 7.493, 18.415], [4.508, 9.687, 19.961], [6.408, 8.581, 16.795], [-0.0, -0.01, 14.148], [2.714, 0.963, 14.14], [0.533, 2.818, 14.145], [-1.634, 4.71, 14.144], [5.435, 1.879, 14.139], [3.248, 3.751, 14.154], [1.072, 5.633, 14.133], [2.709, 5.317, 11.783], [-2.167, 6.256, 11.783], [-0.542, 1.564, 11.783], [4.876, 3.441, 11.783], [4.334, 0.626, 11.783], [2.167, 2.502, 11.783], [0.0, 4.379, 11.783], [1.625, 4.066, 9.4], [4.334, 5.005, 9.4], [5.959, 0.313, 9.4], [3.792, 2.19, 9.4], [-0.542, 5.943, 9.4], [1.084, 1.251, 9.4], [-1.084, 3.128, 9.4], [0.542, 2.815, 7.0], [3.251, 3.753, 7.0], [1.084, 5.63, 7.0], [2.709, 0.938, 7.0], [-1.625, 4.692, 7.0], [0.0, 0.0, 7.0], [5.418, 1.877, 7.0]]}, "structure_after_dft": {"cell_A": [[7.585, 0.0, 0.0], [-3.792, 6.568, 0.0], [0.0, 0.0, 26.981]], "symbols": ["Zr", "Se", "Se", "Zr", "Se", "Se", "Zr", "Se", "Se", "Zr", "Se", "Se", "Ag", "Ag", "Ag", "Ag", "Ag", "Ag", "Ag", "Ag", "Ag", "Ag", "Ag", "Ag", "Ag", "Ag", "Ag", "Ag", "Ag", "Ag", "Ag", "Ag", "Ag", "Ag", "Ag", "Ag", "Ag", "Ag", "Ag", "Ag"], "positions_A": [[2.617, 4.21, 18.361], [2.621, 6.398, 19.912], [4.508, 5.309, 16.716], [0.72, 7.5, 18.384], [0.72, 9.695, 19.915], [2.605, 8.598, 16.738], [6.404, 4.219, 18.36], [6.398, 6.405, 19.912], [8.309, 5.317, 16.762], [4.508, 7.496, 18.359], [4.509, 9.686, 19.901], [6.412, 8.583, 16.733], [-0.0, -0.011, 14.133], [2.71, 0.951, 14.127], [0.536, 2.814, 14.114], [-1.634, 4.698, 14.14], [5.431, 1.876, 14.132], [3.249, 3.748, 14.138], [1.074, 5.624, 14.116], [2.709, 5.317, 11.787], [-2.167, 6.256, 11.787], [-0.542, 1.564, 11.787], [4.876, 3.441, 11.787], [4.334, 0.626, 11.787], [2.167, 2.502, 11.787], [0.0, 4.379, 11.787], [1.625, 4.066, 9.432], [4.334, 5.005, 9.432], [5.959, 0.313, 9.432], [3.792, 2.19, 9.432], [-0.542, 5.943, 9.432], [1.084, 1.251, 9.432], [-1.084, 3.128, 9.432], [0.542, 2.815, 7.073], [3.251, 3.753, 7.073], [1.084, 5.63, 7.073], [2.709, 0.938, 7.073], [-1.625, 4.692, 7.073], [0.0, 0.0, 7.073], [5.418, 1.877, 7.073]]}}, {"contact_thickness": "5 planes", "contact_strains": [-0.0055, -0.0055], "area_A2": 49.82, "weight": 0.5, "values": {"electron_barrier_eV": 0.225, "hole_barrier_eV": 0.818, "work_function_of_slab_underside_eV": 4.508, "vacuum_level_change_on_adding_sheet_eV": 0.513, "rigid_work_of_separation_J_per_m2": 0.81, "spacing_between_outer_planes_A": 2.617}, "largest_force_eV_per_A": 0.038, "structure_from_learned_potential": {"cell_A": [[7.585, 0.0, 0.0], [-3.792, 6.568, 0.0], [0.0, 0.0, 29.387]], "symbols": ["Zr", "Se", "Se", "Zr", "Se", "Se", "Zr", "Se", "Se", "Zr", "Se", "Se", "Ag", "Ag", "Ag", "Ag", "Ag", "Ag", "Ag", "Ag", "Ag", "Ag", "Ag", "Ag", "Ag", "Ag", "Ag", "Ag", "Ag", "Ag", "Ag", "Ag", "Ag", "Ag", "Ag", "Ag", "Ag", "Ag", "Ag", "Ag", "Ag", "Ag", "Ag", "Ag", "Ag", "Ag", "Ag"], "positions_A": [[2.609, 4.196, 20.826], [2.612, 6.384, 22.384], [4.499, 5.294, 19.182], [0.707, 7.486, 20.854], [0.712, 9.684, 22.387], [2.589, 8.579, 19.206], [6.392, 4.206, 20.825], [6.385, 6.39, 22.384], [8.301, 5.307, 19.229], [4.494, 7.48, 20.822], [4.5, 9.673, 22.368], [6.403, 8.567, 19.204], [-0.0, -0.008, 16.551], [2.714, 0.961, 16.544], [0.535, 2.818, 16.549], [-1.633, 4.709, 16.547], [5.434, 1.878, 16.544], [3.249, 3.751, 16.557], [1.073, 5.632, 16.539], [2.709, 5.317, 14.184], [-2.167, 6.256, 14.184], [-0.542, 1.564, 14.184], [4.876, 3.441, 14.184], [4.334, 0.626, 14.184], [2.167, 2.502, 14.184], [0.0, 4.379, 14.184], [1.625, 4.066, 11.797], [4.334, 5.005, 11.797], [5.959, 0.313, 11.797], [3.792, 2.19, 11.797], [-0.542, 5.943, 11.797], [1.084, 1.251, 11.797], [-1.084, 3.128, 11.797], [0.542, 2.815, 9.402], [3.251, 3.753, 9.402], [1.084, 5.63, 9.402], [2.709, 0.938, 9.402], [-1.625, 4.692, 9.402], [0.0, 0.0, 9.402], [5.418, 1.877, 9.402], [-0.542, 1.564, 7.0], [2.167, 2.502, 7.0], [0.0, 4.379, 7.0], [-2.167, 6.256, 7.0], [4.876, 3.441, 7.0], [2.709, 5.317, 7.0], [4.334, 0.626, 7.0]]}, "structure_after_dft": {"cell_A": [[7.585, 0.0, 0.0], [-3.792, 6.568, 0.0], [0.0, 0.0, 29.387]], "symbols": ["Zr", "Se", "Se", "Zr", "Se", "Se", "Zr", "Se", "Se", "Zr", "Se", "Se", "Ag", "Ag", "Ag", "Ag", "Ag", "Ag", "Ag", "Ag", "Ag", "Ag", "Ag", "Ag", "Ag", "Ag", "Ag", "Ag", "Ag", "Ag", "Ag", "Ag", "Ag", "Ag", "Ag", "Ag", "Ag", "Ag", "Ag", "Ag", "Ag", "Ag", "Ag", "Ag", "Ag", "Ag", "Ag"], "positions_A": [[2.606, 4.196, 20.742], [2.612, 6.384, 22.293], [4.498, 5.294, 19.1], [0.712, 7.487, 20.765], [0.71, 9.68, 22.298], [2.597, 8.584, 19.121], [6.393, 4.204, 20.742], [6.39, 6.391, 22.294], [8.3, 5.302, 19.144], [4.501, 7.483, 20.741], [4.499, 9.672, 22.283], [6.403, 8.568, 19.117], [0.0, -0.01, 16.51], [2.709, 0.953, 16.506], [0.535, 2.813, 16.482], [-1.634, 4.699, 16.513], [5.431, 1.876, 16.51], [3.248, 3.749, 16.51], [1.073, 5.625, 16.496], [2.709, 5.317, 14.172], [-2.167, 6.256, 14.172], [-0.542, 1.564, 14.172], [4.876, 3.441, 14.172], [4.334, 0.626, 14.172], [2.167, 2.502, 14.172], [0.0, 4.379, 14.172], [1.625, 4.066, 11.819], [4.334, 5.005, 11.819], [5.959, 0.313, 11.819], [3.792, 2.19, 11.819], [-0.542, 5.943, 11.819], [1.084, 1.251, 11.819], [-1.084, 3.128, 11.819], [0.542, 2.815, 9.464], [3.251, 3.753, 9.464], [1.084, 5.63, 9.464], [2.709, 0.938, 9.464], [-1.625, 4.692, 9.464], [0.0, 0.0, 9.464], [5.418, 1.877, 9.464], [-0.542, 1.564, 7.107], [2.167, 2.502, 7.107], [0.0, 4.379, 7.107], [-2.167, 6.256, 7.107], [4.876, 3.441, 7.107], [2.709, 5.317, 7.107], [4.334, 0.626, 7.107]]}}], "notes_on_the_results": {"known_limit": "For monolayer ZrSe₂ on Ag(111), the barriers depend on where in the sheet its HSE06 edges are lined up. If r²SCAN+rVV10's potential is read at the face that is away from the contact, in place of the innermost atoms, the electron barrier is about 0.19 eV lower, and the hole barrier as much higher, which is 18% of the sheet's gap. Which reading is the better is untested here, so that is an uncertainty, and not a correction. Both come from the same runs of our DFT code, and differ because the contact doesn't shift the potential evenly through the sheet.", "notes": ["in the slab's own method the sheet's conduction edge lies at +0.04 eV from the Fermi level, so with 0.1 eV of smearing electrons enter that band and hold the Fermi level there; the electron barrier uses HSE06's edge with its spin–orbit shift, which lies at +0.18 eV from that one", "some of the sheet's atoms lie about a bond's length from the contact's, so mixed states may lie in its gap"]}, "run_times": ["starting structure from the learned potential PET-MAD, 2 runs (40 to 47 atoms): 19 to 23 s each on 16 vCPUs (AMD EPYC).", "r²SCAN+rVV10 relaxation in our DFT code, 2 runs (40 to 47 atoms): 105 to 133 s each on 16 vCPUs (AMD EPYC).", "r²SCAN+rVV10 single point in our DFT code, 2 runs (40 to 47 atoms): 101 to 142 s each on 16 vCPUs (AMD EPYC).", "r²SCAN+rVV10 single points on the whole and its two parts in our DFT code, 2 runs (40 to 47 atoms): 71 to 91 s each on 16 vCPUs (AMD EPYC)."]}